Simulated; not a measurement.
{"fragment": "cyclo[C(CH2CH3)CH2CH2CH2CH2]", "formula": "C7H13", "face": "Ru(0001)", "about": "Part of a network of reactions for the thermal atomic layer deposition of Ru on itself. The slab was cut from the crystal at rev-vdW-DF2's lattice (a = 2.711, c = 4.276 Å), and is 6.4 Å thick, with its lowest 50% of atoms held. In rev-vdW-DF2's tests of this slab with Cl, CO and an adatom, a finer k-mesh than the energies' moved an energy of adsorption by up to 0.01 eV (0.5%), a wider cell (where the site was the same) by 0.01 eV (0.6%), and more held layers by 0.07 eV (3.3%), where the percentages are of those energies' mean size.", "method": "Plane-wave PAW DFT. rev-vdW-DF2 made the structures and vibrations, from starts that learned potentials proposed, and r²SCAN+rVV10, optB88-vdW and RPBE are single points on those structures. optB88-vdW is close kin to rev-vdW-DF2, so their agreement shows little, and RPBE has no dispersion, so it binds large fragments too weakly. A star marks what is adsorbed. Each fragment is alone in its cell on a clean face, where a film that grows is crowded and rough. Energies are electronic, with no zero-point energy unless they say so. The slab is Ru64, with its lowest 32 atoms held, in a cell of 1.02 nm² by 25 Å, with a dipole correction. Its k-mesh is 2×2 shifted for structures and 3×3 shifted for energies, which are extrapolated from a Gaussian smearing of 0.2 eV. Each energy had a search for lower electronic states. rev-vdW-DF2's also tested for a magnet, and the other methods have spin only where it found one. Free molecules and solids were relaxed in rev-vdW-DF2 too, in cells and meshes of their own, and each method has one cutoff for them and the slab. Atoms count as bonded within 1.22 times the sum of their covalent radii plus 0.1 Å, and hollows of different stacking aren't told apart. Wavenumbers are with the slab held still, so by the reduced mass the stretch of a bond to one of its atoms is too low, by up to about half where that atom is much the lighter.", "search": "The learned potential PET-MAD relaxed 64 starts, which were made by docking it at random sites. It then tried 32 changes to the lowest. Another learned potential relaxed 96 more starts. DFT relaxed 5 of the proposed structures.", "known_errors": ["Against 9 binding energies of H, O and small molecules on Ru, Rh and Ir, derived from measurements, the mean absolute error was 0.33 eV (29% of the mean size) in rev-vdW-DF2, 0.49 (43%) in r²SCAN+rVV10, 0.33 (29%) in optB88-vdW and 0.29 (25%) in RPBE. In rev-vdW-DF2, all of them were too strong. RPBE's error is mostly that of NH₃ and two alkanes, which it binds too weakly or not at all. In rev-vdW-DF2, 7 differences between them of over 0.2 eV (0.61 on average) were 25% off, and 100% had the right sign. So rev-vdW-DF2 missed our pass mark (0.2 eV and 25%, with differences under 50% off and 85% right in sign). Trends between faces are barely tested. No measured case had a halogen, a precursor or a large ligand, or was on Mo or a compound.", "A random 75 early fragments were searched again, about three times as hard and from another seed. In rev-vdW-DF2 that found a state over 0.1 eV lower (3% of a mean formation energy) in 6 of them, by at most 0.8 eV. The larger ones among them had had about 50 to 65 starts on PET-MAD, where later ones have 112."], "formation_energy_eV": {"reaction": "7 CH4(g) → cyclo[C(CH2CH3)CH2CH2CH2CH2]* + 7.5 H2(g)", "rev-vdW-DF2": 4.47, "r²SCAN+rVV10": 4.87, "optB88-vdW": 4.49, "RPBE": 7.26, "range": "2.79 eV, 53% of their mean size (0.40 eV without RPBE)", "signs": "agree"}, "in_rev-vdW-DF2": {"bonded": "C to 1 Ru", "bonds_to_the_slab_Å": {"C8–Ru(s)": [2.2]}, "own_bonds_Å": {"C1–C5": 1.54, "C5–C8": 1.52, "C8–C9": 1.54, "C9–C12": 1.53, "C12–C15": 1.54, "C8–C18": 1.54, "C15–C18": 1.53}, "bader_charge_e": -0.18, "bader_charges_e": {"C1": 0.03, "C5": 0.03, "C8": -0.13, "C9": 0.03, "C12": 0.03, "C15": 0.03, "C18": 0.03}, "work_function_eV": {"clean": 5.3, "with_it": 4.18}, "d_band_centre_of_the_bonded_atoms_when_clean_eV": -1.46, "largest_move_of_a_slab_atom_Å": 0.06, "wavenumbers_cm-1": "41 67 77 144 156 169 207 226 232 246 313 345 503 556 613 689 761 797 814 872 899 914 923 964 973 996 1023 1079 1097 1109 1122 1146 1175 1209 1232 1243 1264 1285 1313 1323 1348 1394 1397 1399 1413 1436 1441 2511 2532 2595 2599 2780 2784 2877 2881 2946 2975 2989 3017 3021", "poses_and_their_eV_above_it_on_the_structures_mesh": [["C to 1 Ru", 0.0], ["H to 1 Ru; C to 1 Ru", 0.03], ["C to 1 Ru; H to 1 Ru", 0.04], ["C to 1 Ru; H to 1 Ru (×2)", 0.06]], "structure_Å": "C1 0.00 0.00 3.90; H2 0.96 -0.54 3.88; H3 0.15 0.93 4.47; H4 -0.73 -0.62 4.45; C5 -0.47 0.29 2.47; H6 -0.52 -0.74 1.99; H7 0.40 0.85 2.00; C8 -1.77 1.04 2.24; C9 -2.99 0.37 2.90; H10 -3.35 -0.54 2.37; H11 -2.73 0.03 3.92; C12 -4.05 1.46 2.98; H13 -4.76 1.42 2.10; H14 -4.72 1.34 3.85; C15 -3.28 2.80 2.99; H16 -3.51 3.43 3.86; H17 -3.59 3.44 2.11; C18 -1.80 2.43 2.90; H19 -1.38 2.36 3.93; H20 -1.19 3.19 2.38; Ru(s) -2.01 1.18 0.06"}, "doubts": ["Some of these results are doubtful; see the notes after them."], "notes_on_the_results": {"doubts": ["In DFT 1 of its 5 starts didn't stay whole, and the lowest of those became cyclo[C(CH2CH3)CH2CH2CH2CH]* + H*, so this minimum may be a high and short-lived one, whose energy is no guide to how strongly the face binds it."]}, "run_times": ["a search for a fragment's poses with the learned potential PET-MAD (84 atoms): 351 s on 16 vCPUs (AMD EPYC).", "relaxations with a learned potential, and not DFT (84 atoms): 17 s on one shared H100.", "rev-vdW-DF2 relaxation of a slab, 6 runs (64 to 84 atoms): 29 to 145 s each on 16 vCPUs (AMD EPYC).", "rev-vdW-DF2 single point on a slab, with a search for lower electronic states, 3 runs (64 to 84 atoms): 18 to 319 s each on 16 vCPUs (AMD EPYC).", "r²SCAN+rVV10 single point on a slab, with a search for lower electronic states, 2 runs (64 to 84 atoms): 115 to 123 s each on 16 vCPUs (AMD EPYC).", "optB88-vdW single point on a slab, with a search for lower electronic states, 2 runs (64 to 84 atoms): 35 to 48 s each on 16 vCPUs (AMD EPYC).", "RPBE single point on a slab, with a search for lower electronic states, 2 runs (64 to 84 atoms): 31 to 42 s each on 16 vCPUs (AMD EPYC).", "rev-vdW-DF2 force constants of an adsorbate by finite differences in the DFT code, 4 runs (84 atoms): 391 to 476 s each on 16 vCPUs (AMD EPYC)."]}